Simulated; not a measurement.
{"formula": "LaRhIr2", "space_group": "R-3m", "property": "relaxed structure and formation energy", "method": {"name": "r²SCAN", "program": "dft", "known_error": "On alloys and other crystals with few anions or none in our tests, it missed measured formation enthalpies by 0.05 eV per atom and volumes by 1.5% on average. Its competing phases and elements may have used any of our builds. Put on one zero, their energies agreed within 0.13 meV per atom in nine of ten, but about one magnetic run in fifty ended in another state."}, "notes": ["A learned potential took the relaxation's first steps, and DFT finished it. No distortion of lower symmetry was looked for, except any that an order of spins or orbitals brings, so the crystal may be unstable against one.", "The values with spin–orbit coupling rest on a further run, with no atom moved. All the others leave it out.", "The hull is built from a list of measured and predicted phases of these elements, in the same method. Most of those were relaxed by a learned potential and then loosely by DFT, which in a few left the potential's cell as it was.", "In our tests the cohesive energies of 22 transition metals missed by 0.4 eV per atom on average, and a compound carries its elements' errors in proportion.", "The states at the Fermi level are averaged over about 0.1 eV.", "A label such as La1 counts that element's sites, in the structure's order.", "The formation energy is relative to double hcp La, fcc Rh and fcc Ir.", "Our list of phases has no other structure of this formula, so none was compared."], "values": {"formation_energy_eV_per_atom": -0.607, "energy_above_hull_meV_per_atom": 0, "cohesive_energy_eV_per_atom": 6.51, "band_gap_eV": 0.0, "states_at_fermi_level_per_eV_per_atom": 0.93, "unenhanced_sommerfeld_coefficient_mJ_per_K2_per_mol_of_atoms": 2.19, "density_g_per_cm3": 14.17, "volume_Å3_per_atom": 18.35, "magnetic_order": "none", "formation_energy_with_spin_orbit_eV_per_atom": -0.612, "band_gap_with_spin_orbit_eV": 0.0, "states_at_fermi_level_with_spin_orbit_per_eV_per_atom": 0.82, "dimensions_of_bonding": 3, "is_polar": false, "nearest_neighbours_Å": {"Rh–Ir": 2.62, "La–Rh": 3.09, "La–Ir": 3.1}, "neighbours": {"La1": "6 Rh at 3.09 Å, 12 Ir at 3.43 Å and 2 La at 3.71 Å", "La2": "9 Ir (6 at 3.10 and 3 at 3.41 Å), 3 Rh at 3.17 Å and 4 La (3 at 3.42 and 1 at 3.71 Å)", "Rh1": "6 Ir at 2.77 Å and 6 La at 3.17 Å [icosahedron]", "Rh2": "6 Ir (3 at 2.62 and 3 at 2.66 Å), 3 La at 3.09 Å and 3 Rh at 3.09 Å", "Ir": "3 Rh (1 at 2.62, 1 at 2.66 and 1 at 2.77 Å), 4 Ir (2 at 2.66 and 2 at 2.69 Å) and 5 La (2 at 3.10, 1 at 3.41 and 2 at 3.43 Å) [icosahedron]"}, "lowest_mixture_of_other_formulas": [{"formula": "La3Rh2Ir7", "space_group": "R-3m", "share_of_atoms": 0.833, "formation_energy_eV_per_atom": -0.608, "structure_is_from": "Alexandria"}, {"formula": "La3Rh8Ir", "space_group": "Cm", "share_of_atoms": 0.167, "formation_energy_eV_per_atom": -0.56, "structure_is_from": "our own calculations"}], "energy_above_that_mixture_meV_per_atom": -7}, "structure": {"cell": {"a": 5.347, "c": 26.685}, "sites": [["La", "3a", 0, 0, 0], ["La", "6c", 0, 0, 0.1392], ["Rh", "3b", 0, 0, 0.5], ["Rh", "6c", 0, 0, 0.3322], ["Ir", "18h", 0.1657, 0.8343, 0.4136]], "relaxed_in": "r²SCAN", "before_relaxation": {"source": "a guess, made by putting other elements into another crystal's structure, and relaxing or resizing it with learned potentials", "space_group": "R-3m", "cell": {"a": 5.375, "c": 26.553}, "sites": [["La", "3a", 0, 0, 0], ["La", "6c", 0, 0, 0.1388], ["Rh", "3b", 0, 0, 0.5], ["Rh", "6c", 0, 0, 0.3325], ["Ir", "18h", 0.1662, 0.8338, 0.4139]]}}, "notes_on_the_results": {"notes": ["The relaxed crystal is itself among the listed phases, one built by analogy with a form of LaNiIr₂.", "No lower state came from starting with parallel or opposed spins."]}, "run_times": {"relaxation_and_ground_state": ["The learned potential PET-MAD, first guess at the structure, which DFT may not use (12 atoms): 10 s on 4 vCPUs (AMD EPYC).", "r²SCAN single point, 17 runs (12 atoms): from 12 s (49 k-points, spin-polarised) to 46 s (196 k-points, spin-polarised, light settings) on 4 vCPUs (AMD EPYC), summing to 7.5 min.", "r²SCAN single point, 4 runs (spin-polarised, light settings): from 22 s (24 atoms, 98 k-points) to 37 s (24 atoms, 100 k-points) on 16 vCPUs (AMD EPYC), summing to 2.0 min.", "r²SCAN relaxation (12 atoms, 196 k-points, 5 steps): 10 s on 16 vCPUs (AMD EPYC).", "r²SCAN single point with band energies (12 atoms, 242 k-points, bands at 98 k-points): 12 s on 16 vCPUs (AMD EPYC).", "r²SCAN single point with density of states (12 atoms, 108 k-points, 864-point k-mesh for the density of states): 13 s on 16 vCPUs (AMD EPYC).", "r²SCAN+SOC single point with density of states (12 atoms, 108 k-points, 864-point k-mesh for the density of states): 26 s on 16 vCPUs (AMD EPYC).", "Together these used 79 vCPU-minutes."]}}